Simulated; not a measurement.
{"formula": "Cd4Te3Se", "space_group": "P-43m", "property": "point defect", "of": {"defect": "Se vacancy"}, "method": {"name": "DD-RSH-CAM supercell at one k-point, with the atoms held where r²SCAN+rVV10 left them after a search in PBEsol, and corrected for its size", "program": "VASP 6.6.1, with our DFT code for the band gap and the permittivities, and pydefect 0.10.1 for the correction", "known_error": "Seven anion vacancies' levels were 0.2 eV from measured ones on average."}, "notes": ["Charges from +2 to 0 were calculated, in a supercell of 48 atoms whose images lie 11.1 Å apart. There, at one mean-value k-point, away from Γ, VASP relaxed seven defect structures with PBEsol, and then, with r²SCAN+rVV10, the best at each charge that the defect held. A relaxation stops, often at its first step in the second functional, once it is predicted to gain under 4 meV more in the first or 8 meV in the second, and that gain is counted. One that runs out of steps may have up to 50 meV left. The size correction (after Kumagai and Oba) uses a static permittivity of 10.5.", "The remaining notes are on the crystal's structure and ground state.", "Without spin–orbit coupling, a narrow gap in r²SCAN+rVV10 of a compound of Sb, Te, Hg or Tl can be too wide as well as too narrow.", "With spin–orbit coupling a gap in r²SCAN+rVV10 is usually too narrow, so it needn't be nearer the real one than the gap without."], "caution": "Some of these results are doubtful; see the notes after them.", "structure": {"cell": {"a": 6.414}, "sites": [["Cd", "4e", 0.2409, 0.2409, 0.2409], ["Te", "3c", 0, 0.5, 0.5], ["Se", "1a", 0, 0, 0]], "relaxed_in": "r²SCAN+rVV10", "starting_structure": "an ordered model of a disordered alloy, made by putting other elements into a structure from the Materials Project or the Crystallography Open Database and relaxing it with the learned potential PET-OMat"}, "values": {"host_band_gap_eV": 1.84, "stable_charges": [2, 0], "further_charges_may_be_stable": true, "transition_levels": [{"charges": "+2/0", "above_valence_band_eV": 1.23, "below_conduction_band_eV": 0.61}]}, "ground_state": {"method": "r²SCAN+rVV10", "program": "our DFT code", "energy_above_hull_meV_per_atom": 11, "magnetic_order": "none"}, "notes_on_the_results": {"notes": ["VASP then ran DD-RSH-CAM on three of the defect's structures and on the perfect cell, with the atoms held. Those are the states that were stable in r²SCAN or might become so, and the hybrid hasn't tested any other charge. The valence-band top is the perfect cell's highest level, moved by r²SCAN's step from its k-point to the true top, and the gap of 1.8 eV is DD-RSH-CAM's by our DFT code. These values leave out spin–orbit coupling, which narrows the ground state's gap by 0.23 eV. DD-RSH-CAM's share of exact exchange falls from 100% at short range to 14% at long range, which is the inverse of the crystal's electronic permittivity, and is half way between at 0.4 Å.", "As the Fermi level rises through the gap, the defect's charge goes from +2 to 0. (+2/0) lies 1.23 eV above the valence-band top and 0.61 eV below the conduction-band bottom. It takes more than one electron at once (negative U), and there the charge +1 lies 0.53 eV higher. No negative state was found to be stable in the gap.", "Counting from the valence-band top, the study from r²SCAN+rVV10's energies, in HSE06's gap of 1.4 eV, has (+2/0) at 0.88 eV. That puts (+2/0) 0.56 eV below HSE06's conduction-band bottom.", "At a charge of +2, its 4 nearest Cd (at first 2.68 Å away) move about 0.9 Å outwards. At a charge of 0, its 4 nearest Cd (at first 2.68 Å away) move by up to 0.8 Å outwards and 0.7 Å inwards.", "No run was made at a negative charge, since the search stops where PBEsol shows no level of the defect's own for more electrons, so such a state isn't ruled out.", "Another form of this crystal is 3 meV per atom lower, so this one may be unstable to a distortion that this supercell can't hold."]}, "run_times": {"this_property": ["Our DFT code, r²SCAN DFPT permittivity and Born charges with their ground state (8 atoms, 5×5×5 k-mesh, 7×7×7 k-mesh for the density and further k-points of its own for the field's response): 41 s on 16 vCPUs (AMD EPYC).", "Our DFT code, RPA@r²SCAN dielectric matrix at one q-point with its ground state (8 atoms, 4 k-points, 1,101 empty bands, 150 eV screening cutoff): 13 s on 16 vCPUs (AMD EPYC).", "Our DFT code, DD-RSH-CAM single point (8 atoms, 54 k-points): 32 s on 16 vCPUs (AMD EPYC).", "Our DFT code, r²SCAN single point, 2 runs (8 atoms): 7 s (32 k-points) and 11 s (128 k-points) on 4 vCPUs (AMD EPYC).", "Our DFT code, r²SCAN single point with band energies, 3 runs (8 atoms): from 4 s (32 k-points, bands at 2 k-points) to 10 s (5×5×5 k-mesh, bands at 4 k-points) on 4 vCPUs (AMD EPYC), summing to 21 s.", "Our DFT code, HSE06 single point (8 atoms, 54 k-points): 25 s on 16 vCPUs (AMD EPYC).", "Our DFT code, r²SCAN DFPT Γ-point phonons, permittivity and Born charges with their ground state (8 atoms, 5×5×5 k-mesh, 7×7×7 k-mesh for the density and further k-points of its own for the field's response): 68 s on 16 vCPUs (AMD EPYC).", "pydefect, finite-size charge corrections, 9 runs: 2 to 3 s each on 4 vCPUs (AMD EPYC), summing to 20 s.", "Its runs, timed or not, include those on the perfect crystal, and the semilocal search for the defect's structures."]}}